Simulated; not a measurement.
{"formula": "InAl3As4", "space_group": "P-43m", "property": "surface energy and band edges", "of": {"face": "(1 0 0)", "terminations": ["In (out of InAl), with 2 As at 1.51 Å beneath it as cut", "Al (out of InAl), with 2 As at 1.51 Å beneath it as cut"]}, "method": {"name": "r²SCAN on a slab, with HSE06 for the band edges that are marked so", "program": "dft", "known_error": "In our tests on ten faces, ionisation energies were on average 0.4 eV off in HSE06 and 0.8 in r²SCAN, and up to 1.1 and 1.7 too low (MgO), and seven faces' affinities 0.3 and 0.4 eV off on average, and up to 0.9 and 1.2; the surface energy is untested."}, "notes": ["The band edges are the crystal's own, and leave out the face's states in the gap, which either side may hold.", "The cut shares one plane's atoms unevenly between the two sides, and a face that ends in a whole plane can have very different values.", "The cut breaks 6.0 Al–As (2.47 Å) and 6.0 In–As (2.61 Å) bonds per nm², for the two new faces together.", "The slab's two sides differ, so its energy and stress are their means, and any pair of numbers is in the order of the terminations.", "The slab is bare and stoichiometric. A learned potential (PET-OMat) chose its cut and starting positions, from which r²SCAN relaxed it, with its middle held. A reconstruction may have been missed.", "The remaining notes are on the crystal's structure and ground state.", "The gap in r²SCAN is typically 20 to 30% too narrow, by our tests."], "caution": "Some of these results are doubtful; see the notes after them.", "values": {"mean_surface_energy_J_per_m2": 1.03, "ionisation_energy_eV": [4.84, 5.97], "electron_affinity_eV": [2.96, 4.09], "ionisation_energy_hse06_eV": [4.97, 6.14], "electron_affinity_hse06_eV": [2.79, 3.95], "empty_surface_states_below_conduction_bottom_eV": 0.64, "mean_tensile_surface_stress_averaged_over_directions_N_per_m": 0.0, "outer_atoms_move_out_from_slab_middle_A": [{"In": -1.02}, {"Al": -1.74}]}, "structure": {"cell": {"a": 5.78}, "sites": [["In", "1a", 0, 0, 0], ["Al", "3c", 0, 0.5, 0.5], ["As", "4e", 0.2606, 0.2606, 0.2606]], "relaxed_in": "r²SCAN", "starting_structure": "an ordered model of a disordered alloy, made by putting other elements into a structure from the Materials Project or the Crystallography Open Database and relaxing it with the learned potential PET-OMat", "slab": {"atoms": 32, "thickness_A": 23.1, "surface_cell": {"a": 5.78, "b": 5.78, "gamma": 90.0}}}, "ground_state": {"method": "r²SCAN", "program": "dft", "energy_above_hull_meV_per_atom": 11, "magnetic_order": "none"}, "notes_on_the_results": {"notes": ["Relaxing moves Al atoms by up to 1.7 Å, so the values are of a face that has rearranged, and may no longer end as it was cut."]}, "run_times": {"this_property": ["The learned potential PET-OMat, first guess at the structure, which DFT may not use (8 atoms): 7 s on 4 vCPUs (AMD EPYC).", "The learned potential PET-OMat, screening and relaxations of candidate slabs, 3 runs (at most 128 atoms): from 63 s (1 face) to 4.5 min (9 faces) on 16 vCPUs, summing to 7.0 min.", "r²SCAN single point, 9 runs: from 16 s (40 atoms, 12 k-points, cell with vacuum) to 1.7 min (48 atoms, 50 k-points, cell with vacuum) on 16 vCPUs (AMD EPYC), summing to 7.3 min.", "r²SCAN single point, 11 runs: from 9 s (8 atoms, 80 k-points) to 84 s (8 atoms, 1,300 k-points) on 4 vCPUs (AMD EPYC), summing to 6.0 min.", "r²SCAN relaxation in a fixed cell, 6 runs (cell with vacuum): from 16 s (24 atoms, 9 k-points, 6 steps) to 6.0 min (96 atoms, 4 k-points, 18 steps) on 16 vCPUs (AMD EPYC), summing to 10 min.", "r²SCAN single point with band energies, 3 runs (cell with vacuum): from 31 s (32 atoms, 16 k-points, bands at 24 k-points) to 4.3 min (96 atoms, 9 k-points, bands at 12 k-points) on 16 vCPUs (AMD EPYC), summing to 5.4 min.", "r²SCAN single point with band energies, 2 runs (8 atoms, bands at 1 k-point): 5 s (32 k-points) and 6 s (54 k-points) on 4 vCPUs (AMD EPYC).", "HSE06 single point (8 atoms, 54 k-points): 10 s on 16 vCPUs (AMD EPYC).", "HSE06 single point, 2 runs (24 atoms, cell with vacuum): 3.0 min (9 k-points) and 3.3 min (6 k-points) on 16 vCPUs (AMD EPYC).", "HSE06 single point (64 atoms, 4 k-points, cell with vacuum): 4.0 h on 32 vCPUs (AMD EPYC).", "Together these used 138 vCPU-hours.", "These runs were for 4 cuts of its faces together."]}}